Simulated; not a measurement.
{"formula": "LaY3Sb4", "space_group": "Cmmm", "property": "Mössbauer parameters", "of": {"nucleus": "121Sb"}, "method": {"name": "r²SCAN+rVV10", "program": "dft", "known_error": "In our tests its isomer shifts missed 16 measured ones by 0.5 mm/s on average, and its quadrupole couplings missed 83 measured ones of various elements, three of them Sb's, by 10% in the median."}, "notes": ["The parameters are for atoms at rest. Velocities are for the γ ray of 37.13 keV. The coupling is eQVzz, for the ground level's tabulated quadrupole moment Q of −543 mb (Stone, IAEA, INDC(NDS)-0833, 2021). A site's number counts its element's sites in the structure's order.", "The isomer shift is against InSb, from the density at the nucleus by a straight line that is fitted to the measured shifts of 16 sites. In our tests that line put InSb itself at +0.47 mm/s, and not at zero. How well it ranks similar crystals hasn't been tested.", "Spin–orbit coupling is left out, which can move the gradients at and beside Sb. In our tests it moved some heavy elements' by next to nothing, and Bi's in Bi₂Se₃ by over half."], "values": {"sites": {"Sb1": {"isomer_shift_mm_per_s": 1.31, "quadrupole_coupling_mm_per_s": -1.44, "Vzz_1e21_V_per_m2": 3.29, "asymmetry": 0.05, "Vzz_axis": "along b (towards a neighbouring Y)"}, "Sb2": {"isomer_shift_mm_per_s": 1.39, "quadrupole_coupling_mm_per_s": 1.4, "Vzz_1e21_V_per_m2": -3.19, "asymmetry": 0.02, "Vzz_axis": "along b (along its bonds to La and Y)"}}, "mean_isomer_shift_mm_per_s": 1.35}, "structure": {"cell": {"a": 8.868, "b": 12.544, "c": 4.439}, "sites": [["La", "2a", 0, 0, 0], ["Y", "2b", 0.5, 0, 0], ["Y", "4f", 0.25, 0.25, 0.5], ["Sb", "4h", 0.2591, 0, 0.5], ["Sb", "4i", 0, 0.2544, 0]], "relaxed_in": "r²SCAN+rVV10", "starting_structure": "a calculated one from the Alexandria database"}, "ground_state": {"method": "r²SCAN+rVV10", "program": "dft", "energy_above_hull_meV_per_atom": 12, "magnetic_order": "none"}, "notes_on_the_results": {"notes": ["By Löwdin's projections, Sb1's valence shell holds 1.53 s and 3.97 p electrons, of which the p orbital along the axis of Vzz holds 1.34 electrons, and the two across it 1.32 each on average; Sb2's valence shell holds 1.54 s and 4.00 p electrons, of which the p orbital along the axis of Vzz holds 1.32 electrons, and the two across it 1.34 each on average. These counts move charge from anions to cations, so they compare only between sites with like neighbours, and to about 0.03 electron. In our tests an imbalance of under 0.2 electron followed the gradient poorly. In a few test crystals an s electron was worth about −19 mm/s of shift, and a p electron +1."]}, "run_times": {"this_property": ["r²SCAN+rVV10 single point with electric field gradients, 2 runs (8 atoms): 13 s (686 k-points) and 21 s (1,920 k-points) on 16 vCPUs (AMD EPYC).", "r²SCAN+rVV10 single point (8 atoms, 384 k-points): 15 s on 16 vCPUs (AMD EPYC).", "Together these used 13 vCPU-minutes."]}}